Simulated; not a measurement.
{"formula": "Sr2Si5N8", "space_group": "Pmn2_1", "property": "quasiparticle band gap", "method": {"name": "G₀W₀ from r²SCAN, without phonons or spin–orbit coupling, but for the values that name the coupling", "program": "dft", "known_error": "In our tests on 44 semiconductors without heavy atoms, none an oxide, G₀W₀ from r²SCAN missed the measured band gap by 0.15 eV on average, and was more often too wide."}, "notes": ["Those differ slightly, which adds to the error of any difference between the runs, and can by itself fail a check.", "For the gap with spin–orbit coupling, each band edge is moved as the coupling moves it in r²SCAN.", "Excitons absorb light below this gap: by some tens of meV in a covalent semiconductor, by up to several tenths of an eV in an oxide, and by 1 to 4 eV where molecular ions or separate groups, such as NO₂⁻ or VO₄³⁻, hold them.", "The DFT code gives the quasiparticle levels, and our own scripts extrapolate them in plane waves and k-points and interpolate them onto a denser mesh of k-points.", "Coordinates of k are in the reciprocal axes of the conventional cell."], "structure": {"cell": {"a": 5.707, "b": 6.834, "c": 9.331}, "sites": [["Sr", "2a", 0, 0.117, 0], ["Sr", "2a", 0, 0.1285, 0.3682], ["Si", "2a", 0, 0.5801, 0.9071], ["Si", "2a", 0, 0.5982, 0.4663], ["Si", "2a", 0, 0.9453, 0.6907], ["Si", "4b", 0.2482, 0.6672, 0.1854], ["N", "2a", 0, 0.414, 0.5951], ["N", "2a", 0, 0.5746, 0.0965], ["N", "2a", 0, 0.8093, 0.8462], ["N", "2a", 0, 0.8255, 0.5299], ["N", "4b", 0.2473, 0.0872, 0.6964], ["N", "4b", 0.2494, 0.5559, 0.3573]], "relaxed_in": "r²SCAN", "starting_structure": "a calculated one from the Materials Project"}, "values": {"band_gap_eV": 5.07, "gap_type": "indirect, but nearly direct", "valence_top_at": "near k = (0, 0.2, 0)", "conduction_bottom_at": "Γ", "least_direct_gap_eV": 5.1, "least_direct_gap_at": "Γ", "numerical_error_eV": 0.08, "quasiparticle_weight_at_valence_top": 0.79, "quasiparticle_weight_at_conduction_bottom": 0.84, "gap_between_the_same_states_in_r²SCAN_eV": 3.74, "gap_between_the_same_states_with_bare_exchange_eV": 11.6, "band_gap_with_spin_orbit_eV": 5.06, "least_direct_gap_with_spin_orbit_eV": 5.1}, "measured": ["Measured: optical gap 4.68 eV (at an unstated temperature, by diffuse reflection, on a powder).", "Measured: optical gap 4.4 eV (approximate, reflection spectrum)."], "ground_state": {"method": "r²SCAN", "program": "dft", "energy_above_hull_meV_per_atom": 0, "band_gap_eV": 3.73, "magnetic_order": "none"}, "notes_on_the_results": {"notes": ["At their nearest, the two edges' k-points lie 0.18 Å⁻¹ apart.", "In r²SCAN the conduction-band bottom lies elsewhere, at the zone-boundary point k = (0, 0.5, 0). G₀W₀ puts the band there 0.15 eV above its own bottom.", "On 16 k-points, with the screening and the empty bands cut off at 100 eV, G₀W₀'s gap is an unconverged 4.60 eV. Extrapolating the mesh, from 8 and 16 points, changes that by 0.00 eV. Extrapolating the basis, by runs with harder PAW files and cutoffs of up to 260 eV on a coarser mesh, and by a remainder that is fitted to higher cutoffs in small cells, changes it by +0.47 eV. An edge lies between the mesh's points, where the correction is interpolated. The numerical error is about ±0.08 eV, mostly from the basis.", "Spin–orbit coupling changes r²SCAN's gap by under 0.02 eV."]}, "run_times": {"this_property": ["G₀W₀@r²SCAN quasiparticle energies with their ground state, 2 runs (30 atoms, 906 bands, 100 eV screening cutoff): 10 s (2 k-points) and 59 s (8 k-points) on 4 vCPUs (AMD EPYC).", "G₀W₀@r²SCAN quasiparticle energies with their ground state (30 atoms, 16 k-points, 906 bands, 100 eV screening cutoff): 1.9 min on 16 vCPUs (AMD EPYC).", "G₀W₀@r²SCAN quasiparticle energies with their ground state (30 atoms, 2 k-points, 969 bands, 105 eV screening cutoff): 1.8 min on 4 vCPUs (AMD EPYC).", "G₀W₀@r²SCAN quasiparticle energies with their ground state, 2 runs (30 atoms, 2 k-points): 2.8 min (1,832 bands, 165 eV screening cutoff) and 10 min (3,545 bands, 260 eV screening cutoff) on 16 vCPUs (AMD EPYC).", "r²SCAN single point with band energies, 2 runs (30 atoms, 36 k-points): 14 s (bands at 2 k-points) and 31 s (bands at 1 k-point) on 4 vCPUs (AMD EPYC).", "r²SCAN+SOC single point with band energies (30 atoms, 36 k-points, with a search for the band edges over many further k-points): 94 s on 16 vCPUs (AMD EPYC).", "Together these used 4.7 vCPU-hours."]}}